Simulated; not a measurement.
{"formula": "Nd2O3", "space_group": "Ia-3", "property": "effective masses", "method": {"name": "r²SCAN without spin–orbit coupling or phonons, as the bare bands' conductivity masses, averaged over each edge's carriers at 300 K", "program": "Our DFT code and BoltzTraP2 26.3.1"}, "notes": ["The distance to the next band is the least at one k-point, among the states within 0.1 eV of the edge.", "Real 4f levels, which are left out, can lie within the gap, and then take the place of a band edge.", "Coordinates of k are in the reciprocal axes of the conventional cell.", "The remaining notes are on the crystal's structure and ground state.", "Nd is calculated as trivalent, with its 4f electrons held in the core, so their moment and levels are left out. Its PAW file is pslibrary's, regenerated with an added f projector that was set by agreement with VASP.", "The gap in r²SCAN is usually too narrow, but the 4f levels that are left out, above all Pr's and Tb's, can really lie inside a wide gap, and make the real one narrower still."], "caution": "Some of these results are doubtful; see the notes after them.", "structure": {"cell": {"a": 11.14}, "sites": [["Nd", "8a", 0, 0, 0], ["Nd", "24d", 0.2807, 0, 0.25], ["O", "48e", 0.1004, 0.1406, 0.6286]], "relaxed_in": "r²SCAN", "starting_structure": "a calculated one from the Materials Project"}, "values": {"electron_mass_mₑ": 0.57, "electron_density_of_states_mass_mₑ": 0.55, "effective_density_of_conduction_states_at_300_K_per_cm3": 1e+19, "conduction_bottom_at": "Γ", "distance_to_the_next_conduction_band_eV": 0.44, "hole_mass_mₑ": 6.6, "hole_density_of_states_mass_mₑ": 15, "effective_density_of_valence_states_at_300_K_per_cm3": 1.5e+21, "valence_top_at": "near k = (0.5, 0, 0)", "distance_to_the_next_valence_band_eV": 0.0}, "ground_state": {"method": "r²SCAN", "program": "our DFT code", "energy_above_hull_meV_per_atom": 0, "magnetic_order_without_4f_moments": "none"}, "notes_on_the_results": {"on_the_method": {"known_error": "We have no test on bands as narrow as its holes', whose masses depend strongly on the functional, and whose real carriers often hop as small polarons."}}, "run_times": {"this_property": ["Our DFT code, r²SCAN single point with band energies, 6 runs (40 atoms, 3×3×3 k-mesh): from 11 s (bands at 11 k-points) to 2.1 min (bands at 320 k-points) on 16 vCPUs, summing to 5.8 min.", "Our DFT code, r²SCAN single point with band energies (40 atoms, 3×3×3 k-mesh, bands at 1 k-point): 19 s on 4 vCPUs (AMD EPYC).", "BoltzTraP2, band interpolation and Boltzmann transport (40 atoms, 22 bands, 197 irreducible k-points): 11 s on 4 vCPUs (AMD EPYC).", "Together these used 94 vCPU-minutes."]}}